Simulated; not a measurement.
{"formula": "BaV2TeO8", "space_group": "P2_1/c", "property": "point defect", "of": {"defect": "Sb on Te's site"}, "method": {"name": "DD-RSH-CAM supercell at one k-point, with the atoms held where r²SCAN left them after a search in PBEsol, and corrected for its size", "program": "VASP 6.6.1, with our DFT code for the band gap and the permittivities, and pydefect 0.10.1 for the correction", "known_error": "Seventeen donors' levels were 0.19 eV from measured ones on average, but the six deeper than 0.1 eV were 0.4 off and the worst 1.7."}, "notes": ["Charges from +1 to −1 were calculated, in a supercell of 96 atoms whose images lie 11.2 Å apart. There, at one mean-value k-point, away from Γ, VASP relaxed nine defect structures with PBEsol, and then, with r²SCAN, the best at each charge that the defect held. A relaxation stops, often at its first step in the second functional, once it is predicted to gain under 4 meV more in the first or 8 meV in the second, and that gain is counted. One that runs out of steps may have up to 50 meV left. The size correction (after Kumagai and Oba) uses a static permittivity of 8 to 21 by axis.", "VASP then ran DD-RSH-CAM on three of the defect's structures and on the perfect cell, with the atoms held. Those are the states that were stable in r²SCAN or might become so, and the hybrid hasn't tested any other charge. The valence-band top is the perfect cell's highest level, moved by r²SCAN's step from its k-point to the true top, and the gap of 5.2 eV is DD-RSH-CAM's by our DFT code. These values leave out spin–orbit coupling, which hardly changes the ground state's gap. DD-RSH-CAM's share of exact exchange falls from 100% at short range to 25% at long range, which is the inverse of the crystal's electronic permittivity, and is half way between at 0.4 Å. Where a band edge is made of d levels whose shell isn't full, DD-RSH-CAM's gap can be far too wide: by 1 to 3 eV in the monoxides from MnO to NiO (Liu et al., 2020, J. Phys.: Condens. Matter 32, 015502). In our tests it is 0.7 eV too wide in TiO₂, whose shell is empty, and in LiCoO₂, whose cobalt has no moment, it is 6.5 eV where HSE06 gives 4.2.", "Only the nearest neighbours are listed, so longer bonds may be left out.", "The remaining notes are on the crystal's structure and ground state.", "In our tests on thirteen oxides of pentavalent V, the gap in r²SCAN was from 13% narrower than the measured one to 30% wider, and more often wider."], "caution": "Some of these results are doubtful; see the notes after them.", "values": {"host_band_gap_eV": 5.24, "stable_charges": null, "transition_levels": [{"charges": "+1/-1", "above_valence_band_eV": null, "below_conduction_band_eV": null}]}, "structure": {"cell": {"a": 9.675, "b": 5.625, "c": 14.302, "beta": 111.8}, "sites": [["Ba", "4e", 0.2533, 0.1867, 0.161], ["V", "4e", 0.0185, 0.1508, 0.3649], ["V", "4e", 0.494, 0.1595, 0.4124], ["Te", "4e", 0.2161, 0.6666, 0.4079], ["O", "4e", 0.0674, 0.1277, 0.2662], ["O", "4e", 0.0749, 0.6202, 0.937], ["O", "4e", 0.1043, 0.0994, 0.941], ["O", "4e", 0.1638, 0.6712, 0.1733], ["O", "4e", 0.3457, 0.6126, 0.5439], ["O", "4e", 0.3626, 0.1372, 0.8595], ["O", "4e", 0.3737, 0.543, 0.9543], ["O", "4e", 0.487, -0.0103, 0.6807]], "relaxed_in": "r²SCAN", "starting_structure": "a measured one from the Crystallography Open Database"}, "ground_state": {"method": "r²SCAN", "program": "our DFT code", "energy_above_hull_meV_per_atom": 3, "magnetic_order": "none"}, "notes_on_the_results": {"notes": ["The study in r²SCAN has these doubts. At a charge of −1, but for the move of the conduction-band bottom to HSE06's, electrons are bound hardly more deeply than in the perfect crystal, if at all, and may lie on the host. So that charge isn't counted. Whether a charge more negative than +1 is stable isn't known, since that turns on an energy that this method can't give. The hybrid ran only on its structures, so a level beside a charge of −1 isn't settled here either.", "As the Fermi level rises through the gap, the defect's charge seems to go from +1 to −1. (+1/−1) isn't settled, and came out 3.03 eV above the valence-band top and 2.22 eV below the conduction-band bottom. It takes more than one electron at once (negative U), and there the charge 0 lies 0.62 eV higher.", "Counting from the valence-band top, the study from r²SCAN's energies, in HSE06's gap of 3.9 eV, has (+1/−1) at 1.97 eV. That puts (+1/−1) 1.91 eV below HSE06's conduction-band bottom. Not all of that study's levels are settled.", "At a charge of −1, it has 4 O at 2.01 to 2.29 Å, where Te had 4 O at 1.91 to 2.16 Å. At a charge of +1, it has 6 O at 1.97 to 2.02 Å, where Te had 4 O at 1.91 to 2.16 Å, and lies 0.3 Å off the site, and one O atom has moved 1.1 Å towards the defect's site.", "At a charge of +1, DD-RSH-CAM leaves a force of 1.6 eV/Å, net of any in the perfect cell, on an atom, so that state might gain up to some tenths of an eV by relaxing."]}, "run_times": {"this_property": ["Our DFT code, r²SCAN DFPT permittivity and Born charges with their ground state (48 atoms, 24 k-points, further k-points of its own for the field's response): 51 s on 16 vCPUs (AMD EPYC).", "Our DFT code, RPA@r²SCAN dielectric matrix at one q-point with its ground state (48 atoms, 2 k-points, 3,015 empty bands, 100 eV screening cutoff): 6.1 min on 16 vCPUs (AMD EPYC).", "Our DFT code, DD-RSH-CAM single point (48 atoms, 12 k-points): 4.1 min on 32 vCPUs (AMD EPYC).", "Our DFT code, DD-RSH-CAM's screened stand-in single point with band energies (48 atoms, 12 k-points, bands at 1 k-point): 5.5 min on 32 vCPUs (AMD EPYC).", "Our DFT code, r²SCAN single point (48 atoms, 12 k-points): 24 s on 4 vCPUs (AMD EPYC).", "Our DFT code, HSE06 single point with band energies (48 atoms, 12 k-points, bands at 1 k-point): 4.2 min on 32 vCPUs (AMD EPYC).", "Our DFT code, r²SCAN single point with band energies (48 atoms, 30 k-points, bands at 4 k-points): 15 s on 16 vCPUs (AMD EPYC).", "Our DFT code, r²SCAN DFPT Γ-point phonons, permittivity and Born charges with their ground state (48 atoms, 24 k-points, further k-points of its own for the field's response): 4.9 min on 16 vCPUs (AMD EPYC).", "pydefect, finite-size charge corrections, 10 runs: 2 to 3 s each on 4 vCPUs, summing to 26 s.", "Its runs, timed or not, include those on the perfect crystal, and the semilocal search for the defect's structures."]}}